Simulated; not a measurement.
{"formula": "SrScMg2", "space_group": "P4/mmm", "property": "relaxed structure and formation energy", "method": {"name": "r²SCAN", "program": "dft", "known_error": "On alloys and other crystals with few anions or none in our tests, it missed measured formation enthalpies by 0.05 eV per atom and volumes by 1.5% on average. Its competing phases and elements may have used any of our builds. Put on one zero, their energies agreed within 0.13 meV per atom in nine of ten, but about one magnetic run in fifty ended in another state."}, "notes": ["A learned potential took the relaxation's first steps, and DFT finished it. No distortion of lower symmetry was looked for, except any that an order of spins or orbitals brings, so the crystal may be unstable against one.", "The hull is built from a list of measured and predicted phases of these elements, in the same method. Most of those were relaxed by a learned potential and then loosely by DFT, which in a few left the potential's cell as it was.", "In our tests the cohesive energies of 22 transition metals missed by 0.4 eV per atom on average, and a compound carries its elements' errors in proportion.", "The states at the Fermi level are averaged over about 0.1 eV.", "The formation energy is relative to fcc Sr (ferromagnetic in r²SCAN, unlike the real metal; the moments lower that metal by about 8 meV per Sr atom), hcp Sc (ferromagnetic in r²SCAN, unlike the real metal; the moments lower that metal by about 40 meV per Sc atom) and hcp Mg.", "Our list of phases has no other structure of this formula, so none was compared."], "caution": "Some of these results are doubtful; see the notes after them.", "values": {"formation_energy_eV_per_atom": 0.003, "energy_above_hull_meV_per_atom": 87, "cohesive_energy_eV_per_atom": 2.31, "band_gap_eV": 0.0, "states_at_fermi_level_per_eV_per_atom": 0.88, "unenhanced_sommerfeld_coefficient_mJ_per_K2_per_mol_of_atoms": 2.07, "density_g_per_cm3": 2.56, "volume_Å3_per_atom": 29.34, "magnetic_order": "ferromagnetic", "kind_of_order_is_decided_in_this_method": false, "net_moment_μB_per_formula_unit": 0.26, "dimensions_of_bonding": 3, "is_polar": false, "nearest_neighbours_Å": {"Sc–Mg": 3.15, "Sr–Mg": 3.61}, "neighbours": {"Sr": "8 Mg at 3.61 Å, 4 Sr at 3.82 Å and 2 Sc at 4.01 Å", "Sc": "8 Mg at 3.15 Å, 4 Sc at 3.82 Å and 2 Sr at 4.01 Å", "Mg": "4 Sc at 3.15 Å, 1 Mg at 3.25 Å and 4 Sr at 3.61 Å"}, "lowest_mixture_of_other_formulas": [{"formula": "SrMg2", "space_group": "P6_3/mmc", "share_of_atoms": 0.75, "formation_energy_eV_per_atom": -0.111, "structure_is_from": "the Materials Project"}, {"formula": "Sc", "share_of_atoms": 0.25}], "energy_above_that_mixture_meV_per_atom": 87}, "structure": {"cell": {"a": 3.823, "c": 8.03}, "sites": [["Sr", "1a", 0, 0, 0], ["Sc", "1b", 0, 0, 0.5], ["Mg", "2h", 0.5, 0.5, 0.2975]], "relaxed_in": "r²SCAN", "before_relaxation": {"source": "a calculated one from the Alexandria database", "space_group": "P4/mmm", "cell": {"a": 3.833, "c": 7.948}, "sites": [["Sr", "1a", 0, 0, 0], ["Sc", "1b", 0, 0, 0.5], ["Mg", "2h", 0.5, 0.5, 0.2967]]}}, "notes_on_the_results": {"notes": ["The magnetic order is undecided, since the lowest states are too close to rank with confidence. DFT often gives a metal weak moments that the real one lacks, so this one's may not be real."]}, "run_times": {"relaxation_and_ground_state": ["The learned potential PET-MAD, first guess at the structure, which DFT may not use (4 atoms): 11 s on 4 vCPUs (AMD EPYC).", "r²SCAN single point, 11 runs: from 3 s (4 atoms, 294 k-points, light settings) to 22 s (8 atoms, 150 k-points, spin-polarised, light settings) on 4 vCPUs, summing to 88 s.", "r²SCAN single point, 2 runs (spin-polarised): 18 s (16 atoms, 96 k-points, light settings) and 24 s (8 atoms, 972 k-points) on 16 vCPUs (Intel Xeon).", "r²SCAN relaxation, 2 runs (4 atoms, 300 k-points, spin-polarised, 4 steps): 26 to 27 s each on 4 vCPUs (Intel Xeon).", "r²SCAN relaxation, 3 runs (spin-polarised, 5 steps): from 29 s (4 atoms, 1,960 k-points) to 51 s (8 atoms, 972 k-points) on 16 vCPUs (Intel Xeon), summing to 2.1 min.", "r²SCAN single point with band energies (4 atoms, 1,944 k-points, bands at 175 k-points, spin-polarised): 22 s on 16 vCPUs (Intel Xeon).", "Together these used 61 vCPU-minutes."]}}